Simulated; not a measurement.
{"formula": "OsGa2", "space_group": "Fddd", "property": "electronic permittivity and Born charges", "method": {"name": "HSE06 perturbation theory, with the ions held, on the structure from r²SCAN", "program": "dft", "known_error": "In our tests of HSE06 on 19 crystals without moments, the electronic permittivity was typically 2% from the measured one, and at worst 35% too low."}, "notes": ["The indices and the reflectance, at normal incidence, hold well below the gap and above the vibrations, and the polarisability is by Clausius and Mossotti's relation. A single permittivity is a mean over directions, and the single index and the reflectance follow from the mean electronic permittivity. The principal indices are listed lowest first, and the birefringence is their spread.", "Tensors have x along a and y in the plane of a and b, and a Born tensor is that of the atom at its site's listed position, with a row for each direction of the field.", "The structure's stability wasn't tested in HSE06.", "The values leave out spin–orbit coupling.", "The remaining notes are on the crystal's structure and ground state.", "In an intermetallic compound, boride, carbide or silicide of a transition metal, the gap in r²SCAN can be too wide as well as too narrow."], "caution": "Some of these results are doubtful; see the notes after them.", "structure": {"origin_choice": 2, "cell": {"a": 4.718, "b": 8.256, "c": 8.706}, "sites": [["Os", "8a", 0.125, 0.125, 0.125], ["Ga", "16f", 0.125, 0.4577, 0.125]], "relaxed_in": "r²SCAN", "starting_structure": "a calculated one from the Materials Project"}, "values": {"electronic_permittivity": 19.9, "refractive_index": 4.46, "principal_refractive_indices": [4.243, 4.391, 4.74], "birefringence": 0.497, "reflectance_below_the_gap": 0.402, "electronic_polarisability_Å3_per_formula_unit": 8.73, "electronic_permittivity_tensor": [[22.5, 0, 0], [0, 18.0, 0], [0, 0, 19.3]], "born_charges_e": [{"site": "Os", "mean": -6.52, "tensor": [[-7.51, 0, 0], [0, -6.43, 0], [0, 0, -5.63]]}, {"site": "Ga", "mean": 3.26, "tensor": [[3.75, 0, -0.74], [0, 3.21, 0], [-0.54, 0, 2.82]]}]}, "ground_state": {"method": "r²SCAN", "program": "dft", "energy_above_hull_meV_per_atom": 60, "magnetic_order": "none"}, "notes_on_the_results": {"notes": ["Where the gap without exact exchange is narrow or closed, as it is here, HSE06's electronic permittivity can be far off.", "The remaining notes are on the crystal's structure and ground state.", "Learned potentials relaxed some other structures of this formula and put them higher, and DFT didn't calculate them, so one may still be lower."]}, "run_times": {"this_property": ["HSE06 single point (6 atoms, 96 k-points): 7 s on 16 vCPUs (AMD EPYC).", "HSE06 DFPT permittivity and Born charges with their ground state (6 atoms, 96 k-points, further k-points of its own for the field's response): 38 s on 16 vCPUs (AMD EPYC).", "Together these used 12 vCPU-minutes."]}}